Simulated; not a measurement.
{"formula": "KAg3TiS4", "space_group": "P-43m", "property": "orbital make-up of the electronic states", "method": {"name": "r²SCAN+rVV10, with Löwdin's projections of the states", "program": "our DFT code", "known_error": "In our tests on 61 crystals, our DFT code and VASP agreed within 0.05 eV on a centre and 1 point on a share nine times in ten, but another choice of orbitals often changes a share by 10 to 60% of itself, and typically moves a centre by 0.1 eV, or by 0.3 for an early metal's d and 0.7 for a metal's p."}, "notes": ["Our DFT code projects the states on free atoms' orbitals, made orthogonal by Löwdin's method, and our own script averages over energy, so counts and shares are approximate.", "A shell's centre is the mean energy of the middle 80% of its filled states, over all its element's atoms, and its marks are the means around their 10% and 90% points. Its count includes its share of the bonds, so a formally empty shell has one too.", "Energies are from the valence-band top, and states are counted down to −12 eV, or −17 for K 3p, Ti 3d and S 3p. A shell may have gaps between its marks, so its centre is a mean and needn't be a level. Weight in a distant band can pull a mark far out, and the centre too.", "The shares of the highest filled and the lowest empty state are means over any states that are degenerate with them. Those within 0.3 eV can differ, since a flatter band nearby can outweigh that state.", "The rest of the states lies in shells that aren't named, such as most elements' outer s, or in no orbital, as between the atoms. At the lowest empty state it is so large that the named shells are a poor description. Most metals' empty p shells aren't projected on, so their neighbours' counts and shares take in part of that weight.", "The remaining notes are on the crystal's structure and ground state.", "r²SCAN+rVV10 puts Cu's and Ag's filled d levels too high, so such a compound's gap is typically 0.6 to 1.1 eV too narrow, and can close."], "structure": {"cell": {"a": 6.118}, "sites": [["K", "1a", 0, 0, 0], ["Ag", "3c", 0, 0.5, 0.5], ["Ti", "1b", 0.5, 0.5, 0.5], ["S", "4e", 0.2837, 0.2837, 0.2837]], "relaxed_in": "r²SCAN+rVV10", "starting_structure": "a calculated one, made by putting other elements into a structure from the Materials Project or the Crystallography Open Database and relaxing it with the learned potential PET-OMat"}, "values": {"filled_shells": {"K 3p": {"electrons_per_atom": 6.0, "centre_eV": -13.66, "lower_mark_eV": -13.8, "upper_mark_eV": -12.9}, "Ag 4d": {"electrons_per_atom": 9.8, "centre_eV": -3.55, "lower_mark_eV": -4.8, "upper_mark_eV": -1.7}, "Ti 3d": {"electrons_per_atom": 2.8, "centre_eV": -2.84, "lower_mark_eV": null, "upper_mark_eV": -1.5}, "S 3p": {"electrons_per_atom": 4.9, "centre_eV": -3.02, "lower_mark_eV": -4.9, "upper_mark_eV": -0.6}}, "shares_within_0.3_eV_of_the_valence_band_top_percent": {"S 3p": 67, "Ag 4d": 30, "the rest": 3}, "shares_within_0.3_eV_of_the_conduction_band_bottom_percent": {"Ti 3d": 59, "S 3p": 10, "Ag 4d": 3, "the rest": 28}, "shares_of_the_highest_filled_state_percent": {"S 3p": 68, "Ag 4d": 30, "the rest": 2}, "shares_of_the_lowest_empty_state_percent": {"S 3p": 1, "Ag 4d": 1, "the rest": 99}}, "ground_state": {"method": "r²SCAN+rVV10", "program": "our DFT code", "energy_above_hull_meV_per_atom": 9, "magnetic_order": "none"}, "notes_on_the_results": {"notes": ["Part of Ti 3d lies far down, among the s bands, which pull its lower mark down to −7.2 eV, so that isn't given as a value.", "The highest energy at which K 3p holds most of the states is −13.67 eV, and the next band begins 0.25 eV above that."]}, "run_times": {"this_property": ["Our DFT code, r²SCAN+rVV10 single point with density of states (9 atoms, 4×4×4 k-mesh, 9×9×9 k-mesh for the density of states): 6 s on 16 vCPUs (AMD EPYC)."]}}